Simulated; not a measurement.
{"formula": "Tl2Tb2HfS6", "space_group": "C2/m", "property": "relaxed structure and formation energy", "method": {"name": "r²SCAN+rVV10", "program": "our DFT code"}, "notes": ["A learned potential took the relaxation's first steps, and DFT finished it. No distortion of lower symmetry was looked for, except any that an order of spins or orbitals brings, so the crystal may be unstable against one.", "The values with spin–orbit coupling rest on a further run, with no atom moved. All the others leave it out. In our tests on six compounds, our DFT code and VASP differed by 0.01 eV per atom on average in the coupling's effect on the formation energy.", "The hull is built from a list of measured and predicted phases of these elements, in the same method. Most of those were relaxed by a learned potential and then loosely by DFT, which in a few left the potential's cell as it was.", "A label such as S1 counts that element's sites, in the structure's order.", "Our list of phases has no other structure of this formula, so none was compared.", "Tb is calculated as trivalent, with its 4f electrons held in the core, so their moment and levels are left out. Its PAW file is pslibrary's, regenerated with an added f projector that was set by agreement with VASP.", "Holding 4f in the core leaves false steps in formation energy from one lanthanide to the next. The energy above the hull mostly cancels these steps. A frozen 4f shell overstates the lanthanides' contraction. In our r²SCAN tests against measured cells, insulators' volumes were typically 2% too large with Pr or Nd and 1 to 2% too small with Dy to Tm, against 0.5% too large with Y, La or Lu.", "The gap in r²SCAN+rVV10 is typically 20 to 30% too narrow, by our tests.", "Its values with spin–orbit coupling are our DFT code's without it, plus the changes that VASP finds in r²SCAN, since our DFT code can't add it with our PAW files that hold 4f electrons in the core."], "values": {"formation_energy_eV_per_atom": -1.741, "energy_above_hull_meV_per_atom": 20, "band_gap_eV": 1.72, "gap_is_direct": false, "least_direct_gap_eV": 2.39, "density_g_per_cm3": 6.21, "volume_Å3_per_atom": 26.66, "magnetic_order_without_4f_moments": "none", "formation_energy_with_spin_orbit_eV_per_atom": -1.711, "band_gap_with_spin_orbit_eV": 1.7, "least_direct_gap_with_spin_orbit_eV": 2.33, "dimensions_of_bonding": 3, "is_polar": false, "nearest_neighbours_Å": {"Hf–S": 2.56, "Tb–S": 2.74, "Tl–S": 3.15}, "neighbours": {"Tl": "6 S (2 at 3.15, 2 at 3.18 and 2 at 3.25 Å)", "Tb": "6 S (4 at 2.74 and 2 at 2.75 Å) [TbS₆ octahedron, angles 82 to 94°]", "Hf": "6 S (4 at 2.56 and 2 at 2.57 Å) [HfS₆ octahedron]", "S1": "1 Hf at 2.57 Å, 2 Tb at 2.75 Å and 2 Tl at 3.15 Å", "S2": "1 Hf at 2.56 Å, 2 Tb at 2.74 Å and 2 Tl at 3.18 and 3.25 Å"}, "shortest_distances_of_other_pairs_Å": {"Tl–Tl": 3.85, "Tb–Hf": 3.88, "Tb–Tb": 3.88}, "lowest_mixture_of_other_formulas": [{"formula": "Tb2HfS5", "space_group": "Pnma", "share_of_atoms": 0.364, "formation_energy_eV_per_atom": -2.227, "structure_is_from": "the Materials Project"}, {"formula": "TlTbS2", "space_group": "R-3m", "share_of_atoms": 0.364, "formation_energy_eV_per_atom": -1.734, "structure_is_from": "the Materials Project"}, {"formula": "Tl2HfS3", "space_group": "P2_1/m", "share_of_atoms": 0.273, "formation_energy_eV_per_atom": -1.174, "structure_is_by_analogy": true}], "energy_above_that_mixture_meV_per_atom": 20}, "structure": {"cell": {"a": 6.749, "b": 11.639, "c": 7.815, "beta": 107.19}, "sites": [["Tl", "4g", 0, 0.1702, 0], ["Tb", "4h", 0, 0.3332, 0.5], ["Hf", "2c", 0, 0, 0.5], ["S", "4i", 0.2444, 0, 0.3029], ["S", "8j", 0.2242, 0.1565, 0.6953]], "relaxed_in": "r²SCAN+rVV10", "before_relaxation": {"source": "a calculated one from the Alexandria database", "space_group": "C2/m", "cell": {"a": 6.811, "b": 11.724, "c": 7.931, "beta": 106.97}, "sites": [["Tl", "4g", 0, 0.1696, 0], ["Tb", "4h", 0, 0.3331, 0.5], ["Hf", "2c", 0, 0, 0.5], ["S", "4i", 0.2447, 0, 0.3061], ["S", "8j", 0.2224, 0.1567, 0.6923]]}}, "notes_on_the_results": {"notes": ["Through its 6 S, Tl shares edges with 3 Tl, 4 Tb and 2 Hf, and corners with 4 Tb and 2 Hf. Through its 6 S, Tb shares edges with 4 Tl, 3 Tb and 3 Hf, and corners with 4 Tl. Through its 6 S, Hf shares edges with 4 Tl and 6 Tb, and corners with 4 Tl.", "The formation energy is relative to hcp Tl, hcp Tb (taken without spin, though weak 5d moments would lower that metal by about 20 meV per atom in r²SCAN with 4f frozen), hcp Hf and orthorhombic S₈.", "No moments survive from a start with parallel spins.", "The band gap is indirect, from the zone-boundary point k = (0, 0, 0.5) to the zone-boundary point k = (0, 1, 0). The least direct gap lies at a point near k = (0.33, 1, −0.13). Here k is in the reciprocal axes of the conventional cell.", "In VASP's r²SCAN, the gap with spin–orbit coupling is 1.74 eV, against 1.77 eV without it."], "on_the_method": {"known_error": "On compounds with a large volume per atom in our tests, it missed measured formation enthalpies by 0.06 eV per atom and volumes by 1.7% on average. Its competing phases and elements may have used any of our builds. Put on one zero, their energies agreed within 0.13 meV per atom in nine of ten, but about one magnetic run in fifty ended in another state."}}, "run_times": {"relaxation_and_ground_state": ["The learned potential PET-OMat, first guess at the structure, which DFT may not use (11 atoms): 10 s on 4 vCPUs (AMD EPYC).", "Our DFT code, r²SCAN+rVV10 single point (11 atoms, 32 k-points, spin-polarised): 30 s on 4 vCPUs (Intel Xeon).", "Our DFT code, r²SCAN+rVV10 relaxation, 2 runs (11 atoms): 11 s (32 k-points, 6 steps) and 14 s (180 k-points, 2 steps) on 16 vCPUs (Intel Xeon).", "Our DFT code, r²SCAN+rVV10 single point with band energies, 2 runs (11 atoms, 32 k-points): 8 s (bands at 48 k-points) and 11 s (bands at 76 k-points) on 16 vCPUs (Intel Xeon).", "Our DFT code, r²SCAN+rVV10 single point with band energies (11 atoms, 32 k-points, bands at 17 k-points): 17 s on 4 vCPUs (Intel Xeon)."]}}